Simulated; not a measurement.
{"material": "amorphous SiO₂/largely crystalline HfO₂ with an oxide layer of 50% Be and 50% Y", "family": "dipole layers between amorphous silica and largely crystalline hafnia", "design": {"dopant": "Be", "codopant": "Y", "share": 50}, "added_cations_1e14_per_cm2": {"Be": 3.63, "Y": 3.63}, "method": "Learned potentials made this structure. NEP89 quenched the two films, and PET-MAD relaxed them, and then, with every mass set to 25 u, melted the middle of the stack at 5000 K, held it at 3200 K for 4.5 ps, cooled it to 1400 K in 9 ps and then to 100 K, and relaxed it. r²SCAN at 500 eV (PAW, Γ point, dipole correction) then relaxed it for up to 12 steps, towards 0.12 eV/Å. Atoms tagged 0 stayed where the potentials put them, and those tagged 2 moved as one body. The undoped stacks' and crystalline oxides' values were calculated beforehand in the DFT code, with the same PAW files. A threshold shift is the vacuum step of a blank, which is the same stack with a layer of HfO₂, less this stack's.", "check_against_measurements": "This method missed its check: for six elements, differences between mean shifts were 0.32 V off, where 0.25 was allowed and predicting no change gives 0.44. That supports a large change's direction, and not its size. The other quantities are unchecked. No measured shift was compared for Be. Measured with Y alone, in other stacks: −0.14 V for 0.1 nm of its oxide, and −0.22 V for 0.7 nm (Zheng et al., IEEE Transactions on Electron Devices, 2022).", "limits": "There is no silicon channel, gate metal or fixed charge, and the layer was put at the interface by hand. The potentials have no explicit long-range electrostatics. PET-MAD's energies favour large dipoles more than r²SCAN's do, so it probably exaggerates differences between layers. The slab's free faces can set its gap. The melt's height is fixed by an assumed volume for each oxide, which the added thickness mostly repeats.", "note": "This is one small glass. Its step scatters from glass to glass by 0.6 to 1.2 V, depending on the layer, so only the mean of many is a prediction. A state's shares are as the DFT code divides it among the atoms, and another division would give other shares.", "zero_of_the_shifts": "The blank only adds HfO₂ to HfO₂, which should shift nothing, yet its vacuum step lies 0.26 ± 0.05 V from that of the stack with no layer, for an unknown cause. So the zero of these shifts is unsure by about that much, and those from the blank were mostly more negative than the measured ones. This layer's mean shift is negative from the blank and positive from the stack with no layer, so the calculation doesn't show which way it moves a threshold.", "threshold_shift_of_all_cells_V": {"mean": -0.148, "standard_error": 0.07, "cells": 128, "mean_from_the_stack_with_no_layer": 0.117}, "r2SCAN": {"vacuum_step_hafnia_less_silica_eV": -1.104, "slab_gap_eV": 4.521, "highest_filled_state_shares": {"Si": 0.0, "O": 0.92, "Hf": 0.05, "Y": 0.0, "Be": 0.02}, "lowest_empty_state_shares": {"Si": 0.0, "O": 0.4, "Hf": 0.6, "Y": 0.0, "Be": 0.0}, "threshold_shift_V": -0.269, "largest_force_left_eV_per_angstrom": 0.118, "dopants": {"Be": {"effective_coordination_number": 3.23, "oxygen_bond_angstrom": 1.587, "share_of_its_oxygens_on_Si": 0.45, "share_of_its_oxygens_on_Hf": 0.27}, "Y": {"effective_coordination_number": 5.16, "oxygen_bond_angstrom": 2.267, "share_of_its_oxygens_on_Si": 0.5, "share_of_its_oxygens_on_Hf": 0.44}}, "Si_O_Si_bridges": 43, "oxygens_on_one_Si": 10, "O_O_bonds": 0}, "structure_from_the_learned_potentials": {"cell_angstrom": [10.5, 10.5, 28.0], "elements": "Si Si Si O Si O Si O O O O Si Si Si Si O O Si O Si Si O O Si O Si O O Si O O Si O Si O Si Si O Si Si Si O O O O O O O O Si O O O O Si O O O O O O O O O O O O O O O O O O Hf Hf O O O O O O O O O Hf O O O O O O O O Hf O O O Hf O Hf O O Hf O Hf Hf Hf O O O Hf O O Hf Hf O O Hf O O Hf Hf O O O Hf Hf O O Hf Hf O Hf O O O O Hf Hf O O Hf O O O O O Y Be Y Be Be Be O Y Y O O O O O O", "tags": "101111000111011101011101101001101000010001110000010101001001000001010111211112112111222122212111221211221122222222112222112121111211212112121221111111111111111111", "positions_angstrom": [[2.796, 6.012, 11.24], [4.583, 10.281, 6.071], [5.639, 5.855, 11.014], [2.193, 9.394, 11.094], [0.975, 8.51, 11.606], [8.322, 3.844, 10.012], [7.96, 3.932, 8.456], [3.571, 0.845, 5.313], [2.392, 4.998, 7.575], [1.83, 1.577, 11.927], [5.797, 6.736, 9.659], [8.464, 6.205, 11.936], [2.43, 1.911, 5.83], [2.824, 0.339, 11.375], [5.277, 2.711, 10.459], [3.154, 0.784, 9.875], [4.439, 0.126, 7.674], [1.502, 3.232, 11.892], [9.932, 1.533, 7.329], [9.097, 3.437, 11.357], [7.827, 0.914, 11.07], [4.282, 6.19, 11.874], [4.771, 2.489, 8.852], [4.426, 7.207, 15.362], [5.703, 4.292, 10.622], [3.667, 1.329, 8.475], [3.033, 6.481, 9.722], [2.744, 3.464, 5.402], [8.448, 7.494, 6.628], [8.898, 4.702, 12.351], [3.076, 7.796, 14.676], [3.612, 7.319, 6.358], [1.438, 3.372, 13.496], [7.721, 10.218, 5.889], [0.664, 5.128, 5.709], [2.115, 6.365, 8.406], [6.062, 6.389, 8.096], [8.568, 2.06, 11.999], [2.249, 4.91, 5.95], [8.604, 1.15, 8.183], [9.87, 1.815, 5.725], [4.383, 2.471, 11.79], [10.474, 8.444, 10.343], [8.843, 6.534, 10.368], [9.361, 3.34, 5.388], [0.924, 1.578, 5.26], [7.606, 2.42, 7.998], [9.434, 7.773, 7.906], [8.337, 8.736, 5.587], [9.912, 7.27, 9.375], [4.711, 6.505, 7.236], [6.471, 1.63, 10.55], [7.852, 10.403, 7.502], [0.448, 9.023, 13.013], [9.651, 4.77, 6.132], [9.295, 4.494, 7.704], [0.629, 6.272, 9.03], [6.132, 10.405, 5.544], [3.072, 6.178, 5.302], [0.166, 3.331, 11.022], [4.128, 8.732, 5.772], [7.008, 7.414, 7.322], [8.808, 6.131, 5.797], [6.715, 4.896, 8.086], [2.352, 7.602, 7.368], [9.014, 7.179, 13.093], [8.712, 0.802, 5.146], [1.632, 6.953, 11.977], [2.51, 1.845, 7.457], [8.816, 0.792, 9.746], [6.826, 6.374, 12.023], [2.416, 4.442, 11.317], [8.753, 1.714, 22.781], [3.143, 7.018, 18.733], [8.487, 10.424, 18.725], [4.327, 7.362, 17.045], [4.656, 8.738, 19.14], [8.723, 3.465, 20.826], [2.113, 8.803, 18.994], [9.924, 3.415, 17.256], [1.068, 8.7, 22.854], [9.925, 0.039, 17.322], [7.364, 1.656, 18.662], [1.944, 3.273, 17.019], [4.877, 5.203, 21.31], [8.756, 8.707, 22.79], [8.72, 10.454, 20.834], [2.122, 5.133, 18.822], [5.997, 3.456, 21.014], [3.507, 1.707, 22.793], [8.726, 6.965, 20.825], [4.619, 1.709, 19.107], [0.753, 6.959, 21.025], [3.269, 3.378, 18.682], [1.242, 5.296, 15.431], [9.848, 5.219, 19.15], [3.508, 8.698, 22.781], [7.467, 6.956, 22.407], [2.065, 1.706, 19.024], [10.133, 5.211, 21.312], [7.291, 10.207, 16.967], [1.742, 7.04, 17.296], [7.461, 3.46, 22.407], [3.474, 6.936, 20.833], [8.443, 6.907, 18.693], [3.33, 0.0, 18.71], [10.133, 8.706, 21.324], [3.467, 10.46, 20.836], [3.468, 3.447, 20.827], [3.506, 5.194, 22.787], [10.134, 1.708, 21.319], [1.066, 1.709, 22.849], [1.064, 5.208, 22.845], [7.464, 10.458, 22.415], [5.942, 8.728, 17.461], [9.782, 6.922, 17.16], [0.745, 3.458, 21.028], [2.218, 10.454, 22.424], [6.318, 8.704, 22.838], [0.746, 10.456, 21.041], [8.471, 3.466, 18.68], [5.899, 5.139, 17.413], [6.312, 5.207, 22.836], [6.66, 1.389, 15.326], [8.754, 5.215, 22.777], [0.627, 5.226, 17.401], [5.979, 1.735, 17.11], [6.91, 6.906, 17.185], [7.333, 8.696, 18.959], [2.216, 6.95, 22.417], [0.605, 8.729, 17.537], [7.072, 3.576, 17.08], [4.876, 1.708, 21.316], [9.84, 8.681, 19.168], [6.314, 1.713, 22.84], [9.853, 1.728, 19.22], [7.322, 5.18, 18.954], [4.884, 8.702, 21.314], [0.619, 1.703, 17.608], [5.992, 10.457, 21.03], [0.943, 0.735, 14.522], [2.217, 3.454, 22.415], [5.999, 6.952, 21.016], [4.624, 5.238, 19.008], [3.321, 1.859, 14.343], [1.967, 0.029, 17.116], [7.548, 10.054, 11.845], [3.01, 3.954, 15.21], [7.74, 0.323, 15.535], [2.773, 10.127, 15.081], [10.394, 9.997, 14.459], [4.13, 1.583, 13.012], [1.711, 1.816, 13.786], [4.536, 3.371, 17.008], [0.814, 7.113, 14.355], [7.464, 8.756, 13.503], [5.687, 8.235, 15.071], [4.617, 10.442, 17.049], [8.74, 10.032, 14.637], [4.672, 5.583, 15.346], [3.83, 0.099, 12.623], [0.645, 8.903, 15.483]]}, "structure_after_r2SCAN": {"cell_angstrom": [10.5, 10.5, 28.0], "elements": "Si Si Si O Si O Si O O O O Si Si Si Si O O Si O Si Si O O Si O Si O O Si O O Si O Si O Si Si O Si Si Si O O O O O O O O Si O O O O Si O O O O O O O O O O O O O O O O O O Hf Hf O O O O O O O O O Hf O O O O O O O O Hf O O O Hf O Hf O O Hf O Hf Hf Hf O O O Hf O O Hf Hf O O Hf O O Hf Hf O O O Hf Hf O O Hf Hf O Hf O O O O Hf Hf O O Hf O O O O O Y Be Y Be Be Be O Y Y O O O O O O", "tags": "101111000111011101011101101001101000010001110000010101001001000001010111211112112111222122212111221211221122222222112222112121111211212112121221111111111111111111", "positions_angstrom": [[2.8, 6.086, 11.193], [4.583, 10.281, 6.071], [5.649, 5.89, 11.003], [2.215, 9.44, 11.104], [0.969, 8.563, 11.525], [8.304, 3.853, 10.013], [7.96, 3.932, 8.456], [3.571, 0.845, 5.313], [2.392, 4.998, 7.575], [1.875, 1.656, 11.842], [5.813, 6.774, 9.652], [8.488, 6.178, 11.931], [2.43, 1.911, 5.83], [2.841, 0.387, 11.355], [5.302, 2.755, 10.424], [3.164, 0.768, 9.851], [4.439, 0.126, 7.674], [1.523, 3.3, 11.784], [9.932, 1.533, 7.329], [9.11, 3.432, 11.335], [7.846, 0.938, 11.034], [4.28, 6.232, 11.854], [4.771, 2.489, 8.852], [4.522, 7.373, 15.098], [5.698, 4.339, 10.583], [3.667, 1.329, 8.475], [3.054, 6.576, 9.688], [2.744, 3.464, 5.402], [8.448, 7.494, 6.628], [8.913, 4.679, 12.344], [3.157, 7.918, 14.43], [3.612, 7.319, 6.358], [1.494, 3.478, 13.38], [7.721, 10.218, 5.889], [0.664, 5.128, 5.709], [2.115, 6.365, 8.406], [6.062, 6.389, 8.096], [8.61, 2.047, 11.981], [2.249, 4.91, 5.95], [8.604, 1.15, 8.183], [9.87, 1.815, 5.725], [4.389, 2.53, 11.731], [10.512, 8.483, 10.237], [8.878, 6.537, 10.373], [9.361, 3.34, 5.388], [0.924, 1.578, 5.26], [7.606, 2.42, 7.998], [9.434, 7.773, 7.906], [8.337, 8.736, 5.587], [9.927, 7.261, 9.358], [4.711, 6.505, 7.236], [6.508, 1.696, 10.536], [7.852, 10.403, 7.502], [0.346, 9.111, 12.868], [9.651, 4.77, 6.132], [9.295, 4.494, 7.704], [0.633, 6.247, 9.026], [6.132, 10.405, 5.544], [3.072, 6.178, 5.302], [0.167, 3.354, 10.945], [4.128, 8.732, 5.772], [7.008, 7.414, 7.322], [8.808, 6.131, 5.797], [6.715, 4.896, 8.086], [2.352, 7.602, 7.368], [9.067, 7.157, 13.067], [8.712, 0.802, 5.146], [1.615, 7.011, 11.913], [2.51, 1.845, 7.457], [8.853, 0.808, 9.732], [6.853, 6.357, 12.009], [2.412, 4.518, 11.188], [8.904, 1.904, 22.48], [3.29, 7.193, 18.454], [8.619, 10.605, 18.433], [4.443, 7.562, 16.769], [4.81, 8.926, 18.85], [8.874, 3.655, 20.525], [2.272, 8.98, 18.743], [10.069, 3.588, 16.965], [1.22, 8.89, 22.553], [10.054, 0.219, 17.046], [7.507, 1.841, 18.368], [2.092, 3.45, 16.764], [5.028, 5.392, 21.009], [8.908, 8.896, 22.489], [8.871, 10.643, 20.533], [2.282, 5.299, 18.56], [6.148, 3.646, 20.713], [3.658, 1.897, 22.491], [8.877, 7.154, 20.524], [4.776, 1.89, 18.803], [0.904, 7.148, 20.724], [3.424, 3.552, 18.399], [1.431, 5.441, 15.2], [9.998, 5.413, 18.852], [3.66, 8.887, 22.48], [7.618, 7.145, 22.106], [2.214, 1.888, 18.748], [10.284, 5.4, 21.011], [7.407, 10.403, 16.69], [1.863, 7.211, 17.055], [7.613, 3.65, 22.106], [3.625, 7.126, 20.531], [8.59, 7.089, 18.369], [3.482, 0.181, 18.428], [10.284, 8.895, 21.022], [3.619, 10.649, 20.535], [3.62, 3.636, 20.526], [3.658, 5.383, 22.486], [10.285, 1.898, 21.018], [1.217, 1.898, 22.548], [1.215, 5.398, 22.543], [7.616, 10.647, 22.114], [6.073, 8.912, 17.173], [9.92, 7.073, 16.806], [0.896, 3.648, 20.727], [2.369, 10.644, 22.123], [6.469, 8.893, 22.537], [0.898, 10.645, 20.74], [8.618, 3.643, 18.376], [6.053, 5.315, 17.106], [6.463, 5.396, 22.535], [6.776, 1.568, 15.025], [8.905, 5.404, 22.476], [0.792, 5.37, 17.152], [6.123, 1.924, 16.818], [7.054, 7.093, 16.873], [7.475, 8.87, 18.66], [2.368, 7.14, 22.116], [0.77, 8.923, 17.307], [7.225, 3.749, 16.78], [5.028, 1.897, 21.015], [9.971, 8.843, 18.873], [6.466, 1.903, 22.538], [9.999, 1.916, 18.922], [7.477, 5.365, 18.638], [5.036, 8.891, 21.013], [0.771, 1.875, 17.326], [6.143, 10.647, 20.729], [1.026, 0.851, 14.348], [2.368, 3.644, 22.114], [6.15, 7.142, 20.715], [4.785, 5.426, 18.706], [3.39, 1.98, 14.246], [2.092, 0.188, 16.889], [7.523, 10.05, 11.723], [3.168, 4.124, 14.961], [7.858, 0.512, 15.266], [2.888, 10.213, 14.864], [10.48, 10.13, 14.255], [4.201, 1.656, 12.952], [1.798, 1.949, 13.688], [4.688, 3.561, 16.718], [0.763, 7.227, 14.269], [7.577, 8.813, 13.402], [5.773, 8.414, 14.81], [4.741, 10.616, 16.746], [8.849, 10.172, 14.434], [4.824, 5.764, 15.096], [3.856, 0.165, 12.596], [0.799, 9.076, 15.274]]}, "run_times": ["melt and quench of 2 cells with the learned potential PET-MAD, 64 runs (162 atoms): 2,547 to 5,842 s each on 4 vCPUs (AMD EPYC, Intel Xeon).", "r²SCAN relaxation, 128 runs (162 atoms): 96 to 943 s each on 16 vCPUs (AMD EPYC, Intel Xeon).", "HSE06 single point, 4 runs (162 atoms): 410 to 901 s each on 16 vCPUs (AMD EPYC, Intel Xeon)."]}